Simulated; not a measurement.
{"formula": "La6CoPd2Pt", "space_group": "P2_1/c", "property": "relaxed structure and formation energy", "method": {"name": "r²SCAN", "program": "dft", "known_error": "On alloys and other crystals with few anions or none in our tests, it missed measured formation enthalpies by 0.05 eV per atom and volumes by 1.5% on average. Its competing phases and elements may have used any of our builds. Put on one zero, their energies agreed within 0.13 meV per atom in nine of ten, but about one magnetic run in fifty ended in another state."}, "notes": ["A learned potential took the relaxation's first steps, and DFT finished it. No distortion of lower symmetry was looked for, except any that an order of spins or orbitals brings, so the crystal may be unstable against one.", "The values with spin–orbit coupling rest on a further run, with no atom moved. All the others leave it out.", "The hull is built from a list of measured and predicted phases of these elements, in the same method. Most of those were relaxed by a learned potential and then loosely by DFT, which in a few left the potential's cell as it was.", "In our tests the cohesive energies of 22 transition metals missed by 0.4 eV per atom on average, and a compound carries its elements' errors in proportion.", "The states at the Fermi level are averaged over about 0.1 eV.", "A label such as La1 counts that element's sites, in the structure's order.", "Our list of phases has no other structure of this formula, so none was compared.", "r²SCAN puts the magnetic metals Cr, Fe and Co too low in energy beside many of their compounds, so one that has been made can seem unstable, most of all where that element is among its competing phases. In our tests, the formation energies of CoSb, Co₂P, Zr₂Co, HfCo₂, FeGe, FeSi and Cr₃Si lay about 0.1 to 0.2 eV per atom above measured ones, but those of Pt's alloys with Cr or Fe (CrPt₃, FePt, FePt₃ and Fe₃Pt) lay about as far below."], "structure": {"cell": {"a": 7.038, "b": 7.702, "c": 12.795, "beta": 122.11}, "sites": [["La", "4e", 0.095, 0.19, 0.4252], ["La", "4e", 0.2344, 0.6688, 0.4284], ["La", "4e", 0.3997, 0.0559, 0.2465], ["Co", "2a", 0, 0, 0], ["Pd", "4e", 0.1966, 0.1047, 0.7432], ["Pt", "2d", 0.5, 0, 0.5]], "relaxed_in": "r²SCAN", "before_relaxation": {"source": "a calculated one from the Alexandria database", "space_group": "P2_1/c", "cell": {"a": 7.012, "b": 7.779, "c": 12.799, "beta": 122.65}, "sites": [["La", "4e", 0.0907, 0.1867, 0.4254], ["La", "4e", 0.2448, 0.6693, 0.4293], ["La", "4e", 0.3959, 0.0477, 0.244], ["Co", "2a", 0, 0, 0], ["Pd", "4e", 0.1953, 0.1117, 0.7464], ["Pt", "2d", 0.5, 0, 0.5]]}}, "values": {"formation_energy_eV_per_atom": -0.569, "energy_above_hull_meV_per_atom": 69, "cohesive_energy_eV_per_atom": 4.79, "band_gap_eV": 0.0, "states_at_fermi_level_per_eV_per_atom": 0.89, "unenhanced_sommerfeld_coefficient_mJ_per_K2_per_mol_of_atoms": 2.09, "density_g_per_cm3": 7.35, "volume_Å3_per_atom": 29.37, "magnetic_order": "none", "formation_energy_with_spin_orbit_eV_per_atom": -0.56, "band_gap_with_spin_orbit_eV": 0.0, "states_at_fermi_level_with_spin_orbit_per_eV_per_atom": 0.86, "dimensions_of_bonding": 3, "is_polar": false, "nearest_neighbours_Å": {"La–Co": 2.62, "La–Pt": 2.88, "La–Pd": 2.97}, "neighbours": {"La1": "1 Co at 2.78 Å, 1 Pt at 2.88 Å, 3 Pd (1 at 3.05, 1 at 3.19 and 1 at 3.80 Å) and 10 La at 3.81 to 4.24 Å", "La2": "1 Co at 2.62 Å, 1 Pt at 3.00 Å, 2 Pd at 3.07 and 3.16 Å and 9 La at 3.81 to 4.19 Å [1 more Pd at 4.01 Å]", "La3": "1 Co at 2.94 Å, 1 Pt at 2.96 Å, 2 Pd at 2.97 and 3.04 Å and 9 La at 3.88 to 4.24 Å", "Co": "6 La (2 at 2.62, 2 at 2.78 and 2 at 2.94 Å) [octahedron, uneven bonds]", "Pd": "7 La (6 at 2.97 to 3.19 and 1 at 3.80 Å)", "Pt": "6 La (2 at 2.88, 2 at 2.96 and 2 at 3.00 Å) [octahedron, angles 87 to 93°]"}, "lowest_mixture_of_other_formulas": [{"formula": "La7Pt3", "space_group": "P6_3mc", "share_of_atoms": 0.333, "formation_energy_eV_per_atom": -0.844, "structure_is_from": "the Materials Project"}, {"formula": "LaPd", "space_group": "Cmcm", "share_of_atoms": 0.3, "formation_energy_eV_per_atom": -0.844, "structure_is_from": "the Materials Project"}, {"formula": "LaCo", "space_group": "P6_3/mmc", "share_of_atoms": 0.2, "formation_energy_eV_per_atom": -0.07, "structure_is_from": "our own calculations"}, {"formula": "La7Pd3", "space_group": "P6_3mc", "share_of_atoms": 0.167, "formation_energy_eV_per_atom": -0.534, "structure_is_from": "the Materials Project"}], "energy_above_that_mixture_meV_per_atom": 69}, "notes_on_the_results": {"notes": ["The formation energy is relative to double hcp La, ferromagnetic fcc Co (lower in r²SCAN than its usual form), fcc Pd (ferromagnetic in r²SCAN, unlike the real metal; the moments lower that metal by about 10 meV per Pd atom) and fcc Pt.", "No lower state came from starting with parallel or opposed spins."]}, "run_times": {"relaxation_and_ground_state": ["The learned potential PET-OMat, first guess at the structure, which DFT may not use (20 atoms): 6 s on 4 vCPUs (AMD EPYC).", "r²SCAN single point, 20 runs (20 atoms): from 29 s (90 k-points, light settings) to 4.1 min (90 k-points, spin-polarised, light settings) on 16 vCPUs, summing to 33 min.", "r²SCAN relaxation (20 atoms, 72 k-points, 7 steps): 77 s on 16 vCPUs (Intel Xeon).", "r²SCAN single point with band energies (20 atoms, 90 k-points, bands at 136 k-points): 2.8 min on 16 vCPUs (Intel Xeon).", "r²SCAN single point with density of states (20 atoms, 36 k-points, 288-point k-mesh for the density of states): 26 s on 16 vCPUs (AMD EPYC).", "r²SCAN+SOC single point with density of states (20 atoms, 36 k-points, 288-point k-mesh for the density of states): 4.3 min on 16 vCPUs (Intel Xeon).", "Together these used 11 vCPU-hours."]}}